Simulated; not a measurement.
{"title": "The residual resistivity of Cu (fcc) with Ta on sites of Cu, 2.9 for each 100 of all its sites", "composition, at.%": {"Cu": 97.1, "Ta": 2.9}, "the perfect crystal": "Cu (fcc), Fm-3m (225)", "series": ["The residual resistivity of Cu (fcc) with Ta on sites of Cu", "The residual resistivity of Cu (fcc) with defects, about 3 for each 100 of all the crystal's sites", "The residual resistivity of metals with Ta on sites of the host, about 3 for each 100 of all the crystal's sites"], "method": "The Kubo–Greenwood formula, summed by our own script on the levels and velocities of plane-wave PAW DFT in VASP 6.6.1, in r²SCAN, PBEsol and LDA, all on structures that PBEsol relaxed at 400 eV on 2×2×2 k-points. Each method has one self-consistent run on each cell, on 8 other inequivalent k-points, at 400 eV, with a Gaussian smearing of 0.1 eV and the PBE PAW datasets Cu and Ta. The runs have no spin, and no moments were tried. A periodic cell conducts perfectly by itself, so each one's conductivity, as a mean over directions, was summed with an added scattering rate η of 0.1 to 0.5 eV (a Lorentzian's half width), and fitted to 1/(ρ + aη) + cη. The result is the cells' mean ρ, and the extrapolation is our own. The atoms are at rest, so it leaves out phonons, as well as grain boundaries, surfaces, spin–orbit coupling and localisation beyond the cell.", "structures found by": "Three supercells of different shapes each had 208 Cu sites. In each, 6 random Cu atoms were replaced by Ta. Each cell was shaken and relaxed on the learned potential PET-MAD, and PBEsol then relaxed its atoms and its cell. The disorder is frozen in, and wasn't annealed. We didn't calculate whether the crystal would hold so much, or would hold it in this form, so a real film may instead have other defects, clusters or a second phase.", "our tests": "We compared about 680 of our results with about 3 defects for each 100 sites, in PBEsol, with the dilute limit by another method and program, which they needn't match exactly. In hosts with ample carriers, about 530 defects with no spin gave a median of 0.99 times that limit, with four fifths between 0.78 and 1.22 times, and all between 0.3 and 2.5. Another 70 weak scatterers, whose limit is under 5 µΩ·cm, gave 0.8 to 2.3 times, and 34 that were run with spin 0.2 to 1.9. In semimetals and other hosts with few carriers, 46 gave 0.1 to 3.3 times. That leaves out the cases that we call unresolved and ten whose guests lay in another place, and no larger amount was compared. The functionals share these errors, so their spread is no bound on them.", "lab check": "This method narrowly passed its lab check on crystals. r²SCAN (or PBEsol, for three with moments) was off by a factor of 1.32 on average, where our limit for passing is 1.35, against the measured residual resistivities of 21 crystals with 2 to 26% of vacancies or solutes. It gave 0.6 to 1.3 times the measured value, but 3.5 times for one nitride whose perfect crystal is unstable. It put in the right order all ten pairs that differ only in amount, and whose measured values differ by over 20%. None had interstitials or exchanged atoms, and none was of NiAl, TiN, Ru, Mo, Rh or Ir.", "results": {"r²SCAN": {"the residual resistivity, in µΩ·cm": 36.2, "the same from each cell alone, µΩ·cm": [45.4, 32.1, 31.1], "the same from η of 0.2 to 0.6 eV, µΩ·cm": 38.6, "the same for the perfect crystal, which should give zero, µΩ·cm": 0.0, "states at the Fermi level, per eV and atom": 0.33, "the perfect crystal's states there": 0.29}, "PBEsol": {"the residual resistivity, in µΩ·cm": 36.5, "the same from each cell alone, µΩ·cm": [45.4, 33.0, 31.1], "the same from η of 0.2 to 0.6 eV, µΩ·cm": 38.7, "the same for the perfect crystal, which should give zero, µΩ·cm": 0.0, "states at the Fermi level, per eV and atom": 0.34, "the perfect crystal's states there": 0.31}, "LDA": {"the residual resistivity, in µΩ·cm": 36.8, "the same from each cell alone, µΩ·cm": [45.9, 32.8, 31.6], "the same from η of 0.2 to 0.6 eV, µΩ·cm": 39.0, "the same for the perfect crystal, which should give zero, µΩ·cm": 0.0, "states at the Fermi level, per eV and atom": 0.34, "the perfect crystal's states there": 0.31}}, "the methods' range, as % of their mean": 2, "the resistivity over the number of defects for each 100 of all the sites, µΩ·cm": {"r²SCAN": 13, "PBEsol": 13, "LDA": 13}, "each element's rough share of the states at the Fermi level within the atoms' spheres, in r²SCAN, %": {"Cu": 86, "Ta": 14}, "the relaxed cells, in PBEsol": {"density, g/cm³": 9.64, "the perfect crystal's density, g/cm³": 9.37, "swelling over the perfect crystal with as many sites, % by volume (unsure by 0.5 points or more)": 2.3, "the largest principal strain of any cell against the perfect crystal, at equal volumes, % (unsure by up to 2 points)": 0.8, "rms move of the atoms from their sites, Å": 0.05, "shortest and typical distance from an atom of the first element to the nearest of the second, Å": {"Ta–Ta": [2.63, 3.97], "Ta–Cu": [2.53, 2.57], "Cu–Cu": [2.46, 2.5]}}, "the first cell": {"vectors, Å": [[3.574, -8.968, 8.961], [3.579, -7.182, -10.763], [12.553, 5.399, 0.001]], "atoms, Å": [["Cu", 16.16, -3.54, -8.92], ["Cu", 16.15, -5.41, -7.09], ["Cu", 16.12, -7.19, -5.35], ["Cu", 14.34, -10.76, -3.58], ["Cu", 16.14, -8.96, -3.57], ["Cu", 17.91, -7.15, -3.58], ["Cu", 14.38, -12.47, -1.76], ["Cu", 16.16, -10.71, -1.79], ["Cu", 17.93, -8.93, -1.78], ["Cu", 10.8, -5.35, -8.95], ["Cu", 12.55, -3.52, -8.94], ["Cu", 14.36, -1.77, -8.94], ["Cu", 9.01, -8.99, -7.13], ["Cu", 10.78, -7.18, -7.12], ["Cu", 12.51, -5.39, -7.12], ["Cu", 14.34, -3.57, -7.13], ["Cu", 8.95, -10.78, -5.38], ["Cu", 10.77, -8.98, -5.35], ["Cu", 12.54, -7.19, -5.34], ["Cu", 14.33, -5.39, -5.37], ["Cu", 16.12, -3.59, -5.35], ["Cu", 8.96, -12.54, -3.6], ["Cu", 10.72, -10.74, -3.58], ["Cu", 12.55, -8.98, -3.56], ["Cu", 14.34, -7.18, -3.57], ["Cu", 16.12, -5.37, -3.59], ["Cu", 8.87, -14.25, -1.79], ["Cu", 10.74, -12.56, -1.79], ["Cu", 12.53, -10.75, -1.79], ["Cu", 14.34, -8.96, -1.79], ["Cu", 16.13, -7.16, -1.79], ["Cu", 14.33, -10.7, 0.01], ["Cu", 16.14, -8.95, 0.0], ["Cu", 17.91, -7.13, 0.0], ["Cu", 5.31, -7.1, -8.89], ["Cu", 7.19, -5.3, -8.89], ["Cu", 8.98, -3.54, -8.94], ["Cu", 5.33, -9.0, -7.12], ["Cu", 7.18, -7.15, -7.16], ["Cu", 9.0, -5.36, -7.15], ["Cu", 10.76, -3.57, -7.17], ["Cu", 12.54, -1.78, -7.17], ["Cu", 14.33, 0.02, -7.16], ["Cu", 5.38, -10.79, -5.34], ["Cu", 7.17, -8.98, -5.41], ["Cu", 8.96, -7.18, -5.38], ["Cu", 10.73, -5.39, -5.35], ["Cu", 12.52, -3.6, -5.37], ["Cu", 14.31, -1.81, -5.39], ["Cu", 7.18, -10.77, -3.59], ["Cu", 8.94, -8.97, -3.6], ["Cu", 10.74, -7.19, -3.59], ["Cu", 12.54, -5.39, -3.58], ["Cu", 14.32, -3.58, -3.58], ["Cu", 7.12, -12.5, -1.79], ["Cu", 8.96, -10.76, -1.79], ["Cu", 10.74, -8.98, -1.8], ["Cu", 12.54, -7.17, -1.8], ["Cu", 14.33, -5.37, -1.81], ["Cu", 16.13, -3.58, -1.8], ["Cu", 7.13, -14.3, 0.03], ["Cu", 8.94, -12.53, 0.02], ["Cu", 10.75, -10.75, 0.0], ["Cu", 12.52, -8.95, -0.02], ["Cu", 14.33, -7.15, -0.02], ["Cu", 16.12, -5.35, -0.01], ["Cu", 12.56, -10.74, 1.78], ["Cu", 14.31, -8.93, 1.76], ["Cu", 16.12, -7.14, 1.75], ["Cu", 3.56, -7.17, -7.13], ["Cu", 5.38, -5.35, -7.16], ["Cu", 7.19, -3.56, -7.15], ["Cu", 5.39, -7.19, -5.39], ["Cu", 7.18, -5.37, -5.38], ["Cu", 8.97, -3.58, -5.39], ["Cu", 10.75, -1.79, -5.4], ["Cu", 12.49, 0.01, -5.43], ["Cu", 5.39, -9.0, -3.6], ["Cu", 7.16, -7.2, -3.61], ["Cu", 8.93, -5.41, -3.59], ["Cu", 10.72, -3.63, -3.59], ["Cu", 12.48, -1.84, -3.59], ["Cu", 5.35, -10.74, -1.79], ["Cu", 7.17, -8.98, -1.8], ["Cu", 8.97, -7.2, -1.8], ["Cu", 10.73, -5.39, -1.8], ["Cu", 12.52, -3.61, -1.79], ["Cu", 14.32, -1.83, -1.78], ["Cu", 7.16, -10.75, 0.01], ["Cu", 8.96, -8.97, 0.0], ["Cu", 10.75, -7.17, 0.0], ["Cu", 12.52, -5.37, -0.02], ["Cu", 14.33, -3.6, 0.0], ["Cu", 7.15, -12.52, 1.8], ["Cu", 8.96, -10.74, 1.8], ["Cu", 10.76, -8.96, 1.79], ["Cu", 12.54, -7.15, 1.77], ["Cu", 14.32, -5.36, 1.76], ["Cu", 16.14, -3.57, 1.77], ["Cu", 12.56, -8.95, 3.54], ["Cu", 14.34, -7.14, 3.53], ["Cu", 16.09, -5.34, 3.53], ["Cu", 3.6, -5.39, -5.42], ["Cu", 5.4, -3.58, -5.4], ["Cu", 7.21, -1.79, -5.41], ["Cu", 3.61, -7.22, -3.6], ["Cu", 5.39, -5.4, -3.62], ["Cu", 7.19, -3.6, -3.61], ["Cu", 8.97, -1.8, -3.62], ["Cu", 10.75, 0.0, -3.6], ["Cu", 12.46, 1.84, -3.61], ["Cu", 5.39, -7.19, -1.81], ["Cu", 7.19, -5.44, -1.8], ["Cu", 8.94, -3.61, -1.81], ["Cu", 10.72, -1.85, -1.81], ["Cu", 12.46, -0.03, -1.78], ["Cu", 5.38, -8.96, -0.02], ["Cu", 7.18, -7.19, 0.0], ["Cu", 8.97, -5.41, 0.0], ["Cu", 10.72, -3.59, 0.0], ["Cu", 12.52, -1.82, -0.02], ["Cu", 14.31, -0.04, -0.03], ["Cu", 5.37, -10.73, 1.77], ["Cu", 7.17, -8.96, 1.8], ["Cu", 8.98, -7.19, 1.8], ["Cu", 10.75, -5.37, 1.78], ["Cu", 12.53, -3.57, 1.77], ["Cu", 14.35, -1.81, 1.77], ["Cu", 7.16, -10.74, 3.59], ["Cu", 8.96, -8.96, 3.58], ["Cu", 10.77, -7.15, 3.57], ["Cu", 12.55, -5.34, 3.55], ["Cu", 14.33, -3.55, 3.55], ["Cu", 12.61, -7.13, 5.31], ["Cu", 14.32, -5.31, 5.35], ["Cu", 16.1, -3.55, 5.34], ["Cu", 17.89, -7.12, 3.53], ["Cu", 3.62, -3.61, -3.65], ["Cu", 5.44, -1.8, -3.64], ["Cu", 7.23, 0.0, -3.66], ["Cu", 3.62, -5.41, -1.8], ["Cu", 5.45, -3.66, -1.82], ["Cu", 7.19, -1.79, -1.83], ["Cu", 8.98, -0.03, -1.81], ["Cu", 10.73, 1.82, -1.79], ["Cu", 12.53, 3.62, -1.82], ["Cu", 3.58, -7.18, -0.02], ["Cu", 5.41, -5.42, 0.01], ["Cu", 7.2, -3.63, -0.01], ["Cu", 8.92, -1.81, -0.01], ["Cu", 10.7, -0.05, -0.02], ["Cu", 12.53, 1.76, -0.03], ["Cu", 5.36, -7.18, 1.77], ["Cu", 7.21, -5.42, 1.79], ["Cu", 8.95, -3.59, 1.79], ["Cu", 10.72, -1.79, 1.78], ["Cu", 12.55, -0.09, 1.79], ["Cu", 5.36, -8.96, 3.57], ["Cu", 7.15, -7.16, 3.55], ["Cu", 8.97, -5.36, 3.56], ["Cu", 10.75, -3.54, 3.55], ["Cu", 12.54, -1.8, 3.59], ["Cu", 14.33, -0.02, 3.6], ["Cu", 5.3, -10.78, 5.31], ["Cu", 7.15, -8.94, 5.35], ["Cu", 8.94, -7.13, 5.29], ["Cu", 10.77, -5.29, 5.31], ["Cu", 12.56, -3.54, 5.37], ["Cu", 14.34, -1.77, 5.38], ["Cu", 12.61, -5.28, 7.16], ["Cu", 14.38, -3.51, 7.17], ["Cu", 1.71, -3.63, -1.79], ["Cu", 5.44, 0.02, -1.88], ["Cu", 3.57, -3.72, 0.01], ["Cu", 5.48, -1.87, -0.01], ["Cu", 7.15, 0.0, 0.01], ["Cu", 8.97, 1.82, 0.01], ["Cu", 10.8, 3.65, 0.0], ["Cu", 3.56, -5.42, 1.81], ["Cu", 5.42, -3.68, 1.8], ["Cu", 7.15, -1.83, 1.82], ["Cu", 8.91, -0.04, 1.82], ["Cu", 3.57, -7.18, 3.58], ["Cu", 5.38, -5.4, 3.58], ["Cu", 7.17, -3.6, 3.59], ["Cu", 8.95, -1.8, 3.61], ["Cu", 10.74, -0.05, 3.65], ["Cu", 5.36, -7.15, 5.35], ["Cu", 7.17, -5.35, 5.34], ["Cu", 8.95, -3.56, 5.37], ["Cu", 10.75, -1.81, 5.42], ["Cu", 5.29, -8.91, 7.11], ["Cu", 7.18, -7.1, 7.1], ["Cu", 8.93, -5.29, 7.16], ["Cu", 1.66, -1.83, 0.01], ["Cu", 5.45, 1.91, 0.04], ["Cu", 1.71, -3.68, 1.81], ["Cu", 5.47, 0.05, 1.87], ["Cu", 3.57, -3.66, 3.62], ["Cu", 3.57, -5.4, 5.39], ["Cu", 3.56, -7.13, 7.18], ["Cu", 7.17, -16.1, -1.78], ["Ta", 14.3, 0.0, -3.6], ["Ta", 10.78, -7.09, 7.11], ["Ta", 3.56, -1.84, -1.78], ["Ta", 10.79, 1.79, 1.83], ["Ta", 3.6, 0.11, 0.01], ["Ta", 3.58, -1.83, 1.79]]}, "run_times": ["relaxations with the learned potential PET-MAD, and not DFT, 4 runs (208 atoms): 30 to 42 s each on 4 vCPUs (AMD EPYC, Intel Xeon).", "PBEsol relaxation, in VASP, 4 runs (208 atoms): 903 to 4,433 s each on 32 vCPUs (AMD EPYC, Intel Xeon).", "r²SCAN single point with optical matrix elements, in VASP, 6 runs (208 atoms): 2,275 to 6,673 s each on 32 vCPUs (AMD EPYC, Intel Xeon).", "PBEsol single point with optical matrix elements, in VASP, 6 runs (208 atoms): 2,152 to 5,106 s each on 32 vCPUs (AMD EPYC, Intel Xeon).", "LDA single point with optical matrix elements, in VASP, 6 runs (208 atoms): 2,189 to 3,865 s each on 32 vCPUs (AMD EPYC, Intel Xeon)."]}